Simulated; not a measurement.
{"defect": "a vacancy of O", "place": "3.8 Å from the electrode's outer plane at interface 1, in the amorphous SiO₂", "stack": "amorphous SiO₂ between Ru(0001) electrodes with 1.1 more O per nm²", "series": ["A vacancy of O, in a stack of amorphous SiO₂ between Ru(0001) electrodes with 1.1 more O per nm², by its depth"], "model": "The clean cell has 185 atoms and an area of 95 Å², with sides of 9.8 and 9.8 Å. It repeats the electrode and the oxide with no vacuum, so it's a shorted capacitor with two interfaces, whose outer planes of metal are 21.1 Å apart. The electrode is 5 atomic planes of hcp Ru(0001). It has r²SCAN's lattice. The oxide has 1 O atom beyond its formula for each interface. The learned potential PET-MAD melted the oxide and cooled it over 19 ps to its bulk's density, with springs that kept the electrode whole, the silica fully bonded and the layers from mixing. r²SCAN took the lowest of 2 such stacks, tried 14 local disturbances on it (none of the last round lowered it by over 0.06 eV), and relaxed its atoms and period. A later switch of two bonds lowered it by 0.7 eV, and is included. It is one model, and a real interface has many structures. A barrier comes from a straight line through the oxide's inner potentials, extended towards the metal, though in a glass they can bend. ", "method": "Plane-wave PAW DFT, with waves that fade out about a cutoff of 510 eV and end at 561, a shifted 2×2×1 k-mesh and 0.2 eV of Gaussian smearing, extrapolated to none. The meta-GGA r²SCAN and the screened hybrid HSE06 each relaxed all the atoms, and the meta-GGA LAK is a single point on r²SCAN's structures. Each functional's last run had a search for lower electronic states, and a free spin unless a note says otherwise. A hybrid gives the oxide the widest gap of these, and is the least suited to the metal. The learned potential PET-MAD relaxed 14 starts at this site. r²SCAN relaxed 4 of the resulting forms and the unrelaxed site, and then the lowest with its ions moved as for a higher and a lower charge. HSE06 began from r²SCAN's lowest, from any near rival of another charge, from the unrelaxed site, and with those moves if a level lay near the Fermi level. Before r²SCAN's lowest form was chosen, another learned potential relaxed 64 distortions of the best so far, which gave no new form to try. The lattice is the clean stack's. Every formation energy includes r²SCAN's step to a 4×4×1 mesh, which is +0.00 eV. The oxide's band edges are its bulk's in the same functional, lined up by the potential at its inner atoms. A glass's lie in the tails of its bands. The cell is neutral, so any charge on the defect comes from the electrodes, whose Fermi level sets it. Every value is for this cell's 10.5 × 10¹³ defects per cm², with no correction to a lone defect. Inside the oxide that density favours smaller charges, lowers a positive defect's levels and raises a negative one's. No value has vibrations or temperature.", "known_errors": "Against 10 measured barriers for electrons, in stacks with stoichiometric interfaces, HSE06 was 1.34 eV off on average (42% of their size), mostly too low. That failed our check, as it did no better between like cases than predicting no change. Against 8 measured barriers for electrons, in stacks with oxidised interfaces, HSE06 was 0.80 eV off on average (25% of their size), mostly too low. That failed our check, as it did no better between like cases than predicting no change. A defect's shift of the barrier had the measured sign in 9 of 9 cases in HSE06, as a median over sites, though 7 of those medians were under 0.1 eV. No formation energy or size of a shift was checked. Where this model's barriers differ from a real gate's, a defect inside the oxide can take another charge there, and its energy differs by about its charge times that. In r²SCAN, doubling the cell's area (at one k-point) lowered the formation energies of charged defects inside the oxide by 0.07 to 0.21 eV in HfO₂ (four cases, averaging 3.5% of their mean size) and by 0.4 to 0.5 eV in SiO₂ (three, 23%). It moved two in amorphous Al₂O₃ by −0.1 and +0.7 eV, the second of which had rebuilt the small cell's glass, and two at an interface by up to 0.06 eV. A harder search, from other random starts, agreed within 0.02 eV in 22 of 23 sampled cases, and lowered one O vacancy in a glass by 1.4 eV (23%). Both used only PET-MAD. Further starts from another learned potential lowered 5 of 50 cases by over 0.1 eV, by a median of 0.4 eV (19%) and up to 4.8, and the method says whether this case had those. No search annealed, so a lower form can still be missed, above all in a glass.", "notes": ["With a free spin HSE06 makes a false magnet of this electrode (0.32 μB on its average atom), so its values here have no spin."], "conventions": "A formation energy exchanges atoms with O₂ molecules. Edges and peaks count from the Fermi level, and the near atoms' places from the defect, with z rising through the oxide from interface 1 to 2. The barrier runs from the Fermi level to the oxide's conduction edge, and HSE06's is for its own relaxed stack. The bands' shift fades towards a far electrode because the two are shorted. The barrier's shift follows that of the bands back to the nearer interface, and a positive one raises the electrode's effective work function. A peak is one in the density of Kohn–Sham states on the oxide's atoms near the defect, between −5 and +2.8 eV, and isn't a charge transition level. An orbital of both spins that lay wholly on those atoms would count as two states. The energy of moving this site's O atom elsewhere is the vacancy's formation energy plus that of the O in its new place, in a separate cell with r²SCAN's structure, so the two don't interact. A negative scavenging energy means that the electrode's interior would take it. An O that is added at the interface often takes another's site and pushes that one along it or into the oxide, so its energy depends on this model's structure.", "the_site_in_the_clean_stack_in_r²SCAN": [{"atom": "O184", "bonds_angstrom": ["Si 1.60", "Si 1.62"], "bader_charge": -1.68}], "formation_energy_eV": {"HSE06": 5.63, "LAK": 5.36, "r²SCAN": 5.67}, "scavenging_energies_eV": {"between the electrode's inner atoms": {"HSE06": 6.79, "LAK": 6.23, "r²SCAN": 6.62}}, "moving_its_O_to_the_nearer_interface_eV": {"HSE06": 2.49, "LAK": 2.29, "r²SCAN": 2.47}, "electron_barrier_of_the_clean_interface_eV": {"HSE06": 3.32, "LAK": 2.76, "r²SCAN": 3.07}, "shift_of_that_barrier_eV": {"HSE06": 0.08, "LAK": 0.04, "r²SCAN": 0.04}, "agreement_of_the_functionals": {"formation_energy": "the same sign in all, with a spread of 0.31 eV, or 6% of its mean size", "shift_of_the_barrier": "the same sign in all, with a spread of 0.04 eV"}, "relaxed_structure": {"HSE06": {"bonds_angstrom": {"Si104": {"O94": 1.63, "O172": 1.66, "O113": 1.67, "Si127": 2.51}, "Si127": {"O181": 1.62, "O165": 1.66, "O139": 1.67, "Si104": 2.51}}, "distances_across_the_vacancy_angstrom": {"Si104–Si127": {"now": 2.51, "clean": 3.17}}, "new_bonds_between_host_atoms_angstrom": {"Si104–Si127": 2.51}, "largest_move_of_a_host_atom_angstrom": {"within 5 Å": 0.4, "beyond": 0.27}, "near_atoms_angstrom": {"Si104": [-0.88, 0.62, 0.61], "Si127": [0.98, 0.02, -0.96], "O94": [-0.39, 0.58, 2.16], "O181": [0.83, -1.38, -1.77], "O172": [-2.3, -0.24, 0.62], "O139": [2.52, 0.09, -0.31], "O113": [-1.21, 2.22, 0.28], "O165": [0.83, 1.23, -2.1], "O178": [1.22, -2.19, 2.46], "O86": [2.81, 0.06, 2.22], "Si122": [3.66, 0.14, 0.84], "Si134": [-0.44, 0.57, 3.77], "Ru74": [-0.42, 0.49, -3.79], "Si153": [1.98, -0.88, 3.2], "Si115": [-3.41, -1.1, 1.47], "Si85": [-2.18, 3.22, 1.11], "O92": [-2.75, -2.58, 1.67]}}, "r²SCAN": {"bonds_angstrom": {"Si104": {"O94": 1.63, "O172": 1.66, "O113": 1.67, "Si127": 2.49}, "Si127": {"O181": 1.62, "O165": 1.67, "O139": 1.67, "Si104": 2.49}}, "distances_across_the_vacancy_angstrom": {"Si104–Si127": {"now": 2.49, "clean": 3.16}}, "new_bonds_between_host_atoms_angstrom": {"Si104–Si127": 2.49}, "largest_move_of_a_host_atom_angstrom": {"within 5 Å": 0.45, "beyond": 0.27}}}, "other_minima_without_the_electronic_search": {"r²SCAN": [{"eV_higher": 0.82}]}, "electrons": {"HSE06": {"oxide_edges_nearest_the_defect_in_the_clean_stack_eV": {"valence": -4.16, "conduction": 3.32}, "those_edges_as_the_layer_of_defects_shifts_them_eV": {"valence": -4.09, "conduction": 3.38}, "peaks_that_it_adds_in_that_gap": [{"eV": -3.38, "state": "filled", "states_on_the_near_atoms": 1.3, "mostly_on": ["Si104", "Si127"]}], "bader_electrons_gained_by_the_electrode": -0.03, "bader_charges": {"Si104": 2.41, "Si127": 2.61}, "their_changes_from_the_clean_stack": {"Si104": -0.94, "Si127": -0.71}, "shift_of_the_oxide's_bands_eV_by_distance_from_that_interface": {"6 Å": 0.07, "9 Å": 0.07, "12 Å": 0.07, "15 Å": 0.06, "17 Å": 0.05}}, "LAK": {"oxide_edges_nearest_the_defect_in_the_clean_stack_eV": {"valence": -3.46, "conduction": 2.76}, "those_edges_as_the_layer_of_defects_shifts_them_eV": {"valence": -3.42, "conduction": 2.8}, "peaks_that_it_adds_in_that_gap": [{"eV": -3.03, "state": "filled", "states_on_the_near_atoms": 1.3, "mostly_on": ["Si104", "Si127"]}], "bader_electrons_gained_by_the_electrode": -0.03, "bader_charges": {"Si104": 2.44, "Si127": 2.63}, "their_changes_from_the_clean_stack": {"Si104": -0.96, "Si127": -0.73}, "spin_on_the_near_atoms_muB": 0.0, "shift_of_the_oxide's_bands_eV_by_distance_from_that_interface": {"6 Å": 0.04, "9 Å": 0.05, "12 Å": 0.06, "15 Å": 0.06, "17 Å": 0.05}}, "r²SCAN": {"oxide_edges_nearest_the_defect_in_the_clean_stack_eV": {"valence": -3.3, "conduction": 3.06}, "those_edges_as_the_layer_of_defects_shifts_them_eV": {"valence": -3.26, "conduction": 3.1}, "peaks_that_it_adds_in_that_gap": [{"eV": -2.88, "state": "filled", "states_on_the_near_atoms": 1.3, "mostly_on": ["Si104", "Si127", "O139"]}], "bader_electrons_gained_by_the_electrode": -0.02, "bader_charges": {"Si104": 2.44, "Si127": 2.6}, "their_changes_from_the_clean_stack": {"Si104": -0.93, "Si127": -0.74}, "spin_on_the_near_atoms_muB": 0.0, "shift_of_the_oxide's_bands_eV_by_distance_from_that_interface": {"6 Å": 0.04, "9 Å": 0.05, "12 Å": 0.06, "15 Å": 0.06, "17 Å": 0.05}}}, "run_times": ["search of the defect's forms with the learned potential PET-MAD, 3 runs (184 to 186 atoms): 161 to 245 s each on 16 vCPUs (AMD EPYC, Intel Xeon).", "relaxation with r²SCAN, 26 runs (184 to 186 atoms): 111 to 465 s each on 16 vCPUs (AMD EPYC, Intel Xeon).", "single point with r²SCAN, 8 runs (184 to 186 atoms): 195 to 1,027 s each on 16 vCPUs (AMD EPYC).", "relaxations with a learned potential, and not DFT, 3 runs (184 to 186 atoms): 6 to 9 s each on one shared H100.", "single point with HSE06, 4 runs (184 to 186 atoms): 44 to 1,002 s each on one H200.", "single point with HSE06, 2 runs (185 to 186 atoms): 47 s each on one H100.", "relaxation with HSE06, 3 runs (184 to 185 atoms): 20 to 31 s each on one H100.", "relaxation with HSE06 (184 atoms): 17 s on one H200.", "single point with LAK, 4 runs (184 to 186 atoms): 747 to 2,244 s each on 16 vCPUs (AMD EPYC, Intel Xeon).", "survey of an interstitial's places with the learned potential PET-MAD, 2 runs (186 atoms): 44 to 65 s each on 16 vCPUs (AMD EPYC, Intel Xeon).", "single point with PBEsol, 3 runs (185 to 186 atoms): 274 to 635 s each on 16 vCPUs (AMD EPYC)."]}